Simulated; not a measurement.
{"formula": "ScN", "space_group": "Fm-3m", "property": "spin–orbit splittings at the band edges", "method": {"name": "r²SCAN with spin–orbit coupling", "program": "dft", "known_error": "In our tests on 11 semiconductors with no atom heavier than tellurium, r²SCAN's split-off energies were typically 5% under the measured ones (in Carrier and Wei, arXiv:cond-mat/0403409), while its gaps are usually too narrow, and its spin splittings have had only one test against measurement (Sakano et al., arXiv:1205.3005)."}, "notes": ["The bands, and so the gap, were made self-consistent with spin–orbit coupling, with no atom moved.", "The crystal has an inversion, which with time reversal keeps every level twofold, so no band's spins are split."], "caution": "The crystal's structure or ground state is in some doubt; see the notes after the results.", "values": {"r²SCAN_gap_without_the_coupling_eV": 0.33, "r²SCAN_gap_with_the_coupling_eV": 0.32, "valence_top_at": "Γ", "conduction_bottom_at": "X", "valence_split_off_energy_eV": 0.03, "valence_spin_splitting_meV": 0, "valence_spin_splitting_coefficient_α_eV_Å": 0, "conduction_spin_splitting_meV": 0, "conduction_spin_splitting_coefficient_α_eV_Å": 0}, "measured": ["The measured band gap is 0.9 ± 0.1 eV, an indirect gap, at room temperature, by tunnelling spectroscopy and optical absorption, on a film, taken here to be of the form with space group Fm-3m (AL-Brithen et al., 2004).", "A measured gap includes the effects of vibrations and of spin–orbit coupling, which usually narrow it, and an optical one is lower again by the exciton's binding. Where the gap is indirect, a value that isn't said to be direct or indirect may be the lowest direct gap.", "Measured: band gap 0.9 eV.", "Measured: band gap 1.2 eV (rock salt, ARPES)."], "structure": {"cell": {"a": 4.498}, "sites": [["Sc", "4a", 0, 0, 0], ["N", "4b", 0.5, 0.5, 0.5]], "relaxed_in": "r²SCAN", "starting_structure": "a measured one from the Crystallography Open Database"}, "ground_state": {"method": "r²SCAN", "program": "dft", "energy_above_hull_meV_per_atom": 0, "magnetic_order": "none"}, "notes_on_the_results": {"notes": ["Without the coupling, the valence edge at Γ is a threefold level. With it, the edge there is fourfold, counting spins, and a twofold level lies 30 meV lower, which is the split-off energy.", "Without the coupling, the conduction edge isn't a threefold level that lies clear of the other bands, so it gets no split-off energy.", "The remaining notes are on the crystal's structure and ground state.", "In r²SCAN, a gap as narrow as this crystal's is often half the real one, or less."]}, "run_times": {"this_property": ["r²SCAN+SOC single point with band energies (2 atoms, 9×9×9 k-mesh, with a search for the band edges): 6 s on 4 vCPUs (Intel Xeon)."]}}